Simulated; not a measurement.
{"formula": "MgCoMn3O8", "space_group": "Cm", "property": "orbital make-up of the electronic states", "method": {"name": "r²SCAN+U (U = 2.3 eV on Co and 1.7 eV on Mn), with Löwdin's projections of the states", "program": "our DFT code", "known_error": "In our tests on eleven compounds of Cr to Ni, VASP's U, which acts on other orbitals than our DFT code's, gave the d states 1 to 9 points more of the valence edge, in one made the lowest empty state another band's, and moved the d states' centre up by up to 0.4 eV and the anion's p down by up to 0.6 in the five where those were compared, while another choice of orbitals often changes a share by 10 to 60% of itself."}, "notes": ["Our DFT code projects the states on free atoms' orbitals, made orthogonal by Löwdin's method, and our own script averages over energy, so counts and shares are approximate.", "A shell's centre is the mean energy of the middle 80% of its filled states, over all its element's atoms, and its marks are the means around their 10% and 90% points. Its count includes its share of the bonds, so a formally empty shell has one too.", "What a shell has below the lowest energy that is counted, as in the 2s bands of N, O and F, is left out, so its count can be short.", "Energies are from the valence-band top, and states are counted down to −12 eV. A shell may have gaps between its marks, so its centre is a mean and needn't be a level. Weight in a distant band can pull a mark far out, and the centre too.", "The U lowers the filled states of the shell that it acts on and raises the empty ones, so these figures depend on its size.", "The shares of the highest filled and the lowest empty state are means over any states that are degenerate with them. Those within 0.3 eV can differ, since a flatter band nearby can outweigh that state.", "The rest of the states lies in shells that aren't named, such as most elements' outer s, or in no orbital, as between the atoms. Most metals' empty p shells aren't projected on, so their neighbours' counts and shares take in part of that weight.", "The remaining notes are on the crystal's structure and ground state.", "In our tests on oxides, the gap in r²SCAN with a U missed measured ones by 0.5 eV on average, and was about as often too wide as too narrow.", "r²SCAN+U can choose the wrong magnetic order, or give one to a crystal that really has none."], "caution": "The crystal's structure or ground state is in some doubt; see the notes after the results.", "values": {"filled_shells": {"Co 3d": {"electrons_per_atom": 7.2, "centre_eV": -2.71, "lower_mark_eV": -5.6, "upper_mark_eV": -0.4}, "Mn 3d": {"electrons_per_atom": 4.8, "centre_eV": -4.9, "lower_mark_eV": -6.9, "upper_mark_eV": -2.3}, "O 2p": {"electrons_per_atom": 5.0, "centre_eV": -3.95, "lower_mark_eV": -6.3, "upper_mark_eV": -1.7}}, "shares_within_0.3_eV_of_the_valence_band_top_percent": {"O 2p": 59, "Co 3d": 34, "Mn 3d": 5, "the rest": 2}, "shares_within_0.3_eV_of_the_conduction_band_bottom_percent": {"Mn 3d": 52, "O 2p": 36, "Co 3d": 3, "the rest": 9}, "shares_of_the_highest_filled_state_percent": {"O 2p": 69, "Co 3d": 28, "Mn 3d": 2, "the rest": 1}, "shares_of_the_lowest_empty_state_percent": {"Mn 3d": 54, "O 2p": 31, "Co 3d": 3, "the rest": 12}, "other_spins_edge_below_the_valence_band_top_eV": 0.24, "other_spins_edge_above_the_conduction_band_bottom_eV": 0.74, "top_and_bottom_have_opposite_spins": true}, "structure": {"cell": {"a": 10.368, "b": 5.759, "c": 5.913, "beta": 127.12}, "sites": [["Mg", "2a", 0, 0, 0], ["Co", "2a", 0.3801, 0, 0.6233], ["Mn", "2a", 0.3798, 0, 0.1301], ["Mn", "4b", 0.1254, 0.2547, 0.6204], ["O", "2a", 0.1402, 0, 0.8617], ["O", "2a", 0.1315, 0, 0.4132], ["O", "2a", 0.6261, 0, 0.8254], ["O", "2a", 0.6108, 0, 0.3874], ["O", "4b", 0.3592, 0.2288, 0.8691], ["O", "4b", 0.4007, 0.2262, 0.3754]], "relaxed_in": "r²SCAN+U (U = 2.3 eV on Co and 1.7 eV on Mn)", "starting_structure": "a calculated one from the Materials Project"}, "ground_state": {"method": "r²SCAN+U", "program": "our DFT code", "energy_above_hull_meV_per_atom": 70, "magnetic_order": "ferrimagnetic"}, "notes_on_the_results": {"notes": ["The remaining notes are on the crystal's structure and ground state.", "The crystal's structure is within 0.1 Å of space group R3m.", "The electrons with a U may settle in several states, and this is the lowest that a search found in this cell."]}, "run_times": {"this_property": ["Our DFT code, r²SCAN+U single point with density of states (13 atoms, 6×6×6 k-mesh, 12×12×12 k-mesh for the density of states, spin-polarised): 2.1 min on 16 vCPUs (Intel Xeon)."]}}